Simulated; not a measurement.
{"formula": "Ca8Pd2Au", "space_group": "Cm", "property": "Bader charges", "method": {"name": "r²SCAN, with Bader's analysis of the density", "program": "our DFT code", "known_error": "In our tests on over 100 crystals, our DFT code's and VASP's mean charges of an element differed by 0.01 e in the median, and by about 0.3 e at most, in perchlorates, where our DFT code's match a calculation with all the electrons."}, "notes": ["Sites are numbered by element in the order of the structure's list, and are given only where an element's atoms differ by 0.05 e or more.", "A Bader charge is not an oxidation state: in a salt it's usually smaller, and in an alloy it also counts how the atoms share the space.", "Our own script averages the atoms' charges, and gives any maximum of the density on a bond between two like atoms of a non-metal or metalloid to those atoms.", "Electrons between the atoms, as in an electride, count as an atom's unless the density has a maximum there.", "The values leave out spin–orbit coupling."], "structure": {"cell": {"a": 8.793, "b": 13.13, "c": 6.299, "beta": 107.75}, "sites": [["Ca", "2a", 0, 0, 0], ["Ca", "2a", 0.2768, 0, 0.6162], ["Ca", "4b", 0.132, 0.2829, 0.7971], ["Ca", "4b", 0.3426, 0.3678, 0.3914], ["Ca", "4b", 0.4295, 0.1341, 0.1962], ["Pd", "4b", 0.1428, 0.1866, 0.3175], ["Au", "2a", 0.6346, 0, 0.9922]], "relaxed_in": "r²SCAN", "starting_structure": "a calculated one from the Alexandria database"}, "values": {"mean_charges_e": {"Ca": 1.08, "Pd": -2.99, "Au": -2.7}, "charges_of_unlike_sites_e": {"Ca1": 1.2, "Ca2": 1.2, "Ca3": 1.18, "Ca4": 0.91, "Ca5": 1.05}, "mean_basin_volumes_Å3": {"Ca": 21.4, "Pd": 58.4, "Au": 58.1}}, "ground_state": {"method": "r²SCAN", "program": "our DFT code", "energy_above_hull_meV_per_atom": 75, "magnetic_order": "none"}, "run_times": {"this_property": ["Our DFT code, r²SCAN single point with Bader charges (11 atoms, 270 k-points): 25 s on 16 vCPUs (AMD EPYC)."]}}